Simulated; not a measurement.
{"formula": "AgMnBr3", "space_group": "C2/m", "property": "relaxed structure and formation energy", "method": {"name": "r²SCAN+U+rVV10 (U = 1.7 eV on Mn)", "program": "dft", "known_error": "On oxides and halides with a U in our tests, it missed measured formation enthalpies by 0.03 eV per atom and volumes by 2% on average. Its competing phases and elements may have used any of our builds. Put on one zero, their energies agreed within 0.13 meV per atom in nine of ten, but about one magnetic run in fifty ended in another state."}, "notes": ["A learned potential took the relaxation's first steps, and DFT finished it. No distortion of lower symmetry was looked for, except any that an order of spins or orbitals brings, so the crystal may be unstable against one.", "The hull is built from a list of measured and predicted phases of these elements, in the same method. Most of those were relaxed by a learned potential and then loosely by DFT, which in a few left the potential's cell as it was.", "The energies of the metals with a U, and of O₂, F₂ and Cl₂, each have a shift that is fitted to measured formation enthalpies.", "A label such as Br1 counts that element's sites, in the structure's order.", "The formation energy is relative to fcc Ag, Mn's fitted energy and solid Br₂.", "Our list of phases has no other structure of this formula, so none was compared.", "Its gap is called direct or indirect in the zone of the magnetic cell, which is twice as large as the crystal's primitive cell and folds its bands.", "In our tests on five chlorides and bromides, the gap in r²SCAN with a U was up to 1.5 eV too narrow.", "r²SCAN+U+rVV10 can choose the wrong magnetic order, or give one to a crystal that really has none."], "values": {"formation_energy_eV_per_atom": -0.904, "energy_above_hull_meV_per_atom": 25, "band_gap_eV": 2.73, "gap_is_direct": true, "least_direct_gap_eV": 2.73, "density_g_per_cm3": 5.04, "volume_Å3_per_atom": 26.52, "magnetic_order": "antiferromagnetic", "kind_of_order_is_decided_in_this_method": true, "net_moment_μB_per_formula_unit": 0.0, "dimensions_of_bonding": 3, "is_polar": false, "nearest_neighbours_Å": {"Ag–Br": 2.61, "Mn–Br": 2.68}, "neighbours": {"Ag": "4 Br (2 at 2.61, 1 at 2.63 and 1 at 3.17 Å) and 1 Ag at 2.98 Å [AgBr₄, with angles of 87, 92 and 120°]", "Mn": "6 Br (2 at 2.68, 2 at 2.69 and 2 at 2.73 Å) [MnBr₆ octahedron, angles 83 to 98°]", "Br1": "2 Ag at 2.63 and 3.17 Å and 2 Mn at 2.73 Å", "Br2": "1 Ag at 2.61 Å and 2 Mn at 2.68 and 2.69 Å"}, "lowest_mixture_of_other_formulas": [{"formula": "MnBr2", "space_group": "P-3m1", "share_of_atoms": 0.6, "formation_energy_eV_per_atom": -1.259, "structure_is_from": "the Materials Project"}, {"formula": "AgBr", "space_group": "Fm-3m", "share_of_atoms": 0.4, "formation_energy_eV_per_atom": -0.436, "structure_is_from": "the Materials Project"}], "energy_above_that_mixture_meV_per_atom": 25}, "structure": {"cell": {"a": 6.996, "b": 12.157, "c": 6.693, "beta": 111.26}, "sites": [["Ag", "4i", 0.0817, 0, 0.2386], ["Mn", "4g", 0, 0.3312, 0], ["Br", "4i", 0.2888, 0, 0.7456], ["Br", "8j", 0.2286, 0.3138, 0.7537]], "relaxed_in": "r²SCAN+U+rVV10 (U = 1.7 eV on Mn)", "before_relaxation": {"source": "a calculated one from the Alexandria database", "space_group": "C2/m", "cell": {"a": 7.032, "b": 12.225, "c": 7.092, "beta": 111}, "sites": [["Ag", "4i", 0.084, 0, 0.234], ["Mn", "4g", 0, 0.332, 0], ["Br", "4i", 0.2904, 0, 0.7596], ["Br", "8j", 0.2289, 0.3131, 0.7664]]}}, "notes_on_the_results": {"notes": ["Through its 4 Br, Ag shares an edge with 1 Ag, and corners with 8 Mn. Through its 6 Br, Mn shares edges with 3 Mn, and corners with 8 Ag.", "The crystal's strongest bonds, judged by their lengths, formed layers before its relaxation, and now form a three-dimensional network. A bond that joins them, Ag–Br, has shortened from 3.48 to 3.17 Å.", "Occupations of the d shells' natural orbitals, out of 1 for each spin, with U = 1.7 eV on Mn: Mn, majority 1.00 × 5 and minority 0.10 × 2, 0.02 × 3."]}, "run_times": {"relaxation_and_ground_state": ["The learned potential PET-OMat, first guess at the structure, which DFT may not use (10 atoms): 11 s on 4 vCPUs (AMD EPYC).", "r²SCAN+U+rVV10 single point, 13 runs (spin-polarised): from 10 s (10 atoms, 24 k-points, light settings) to 39 s (20 atoms, 12 k-points, light settings) on 4 vCPUs (Intel Xeon), summing to 4.8 min.", "r²SCAN+U+rVV10 single point, 4 runs (20 atoms, 18 k-points, spin-polarised, light settings): 8 to 11 s each on 16 vCPUs, summing to 38 s.", "r²SCAN+U+rVV10 relaxation, 5 runs (spin-polarised): from 14 s (10 atoms, 36 k-points, 3 steps) to 34 s (20 atoms, 81 k-points, 2 steps) on 16 vCPUs (Intel Xeon), summing to 1.8 min.", "r²SCAN+U+rVV10 single point with band energies, 2 runs (20 atoms, 81 k-points, spin-polarised): 27 s (bands at 20 k-points) and 31 s (bands at 56 k-points) on 16 vCPUs.", "Together these used 73 vCPU-minutes."]}}